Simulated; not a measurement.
{"formula": "AgPSe3", "space_group": "C2/m", "property": "spin–orbit splittings at the band edges", "method": {"name": "r²SCAN with spin–orbit coupling", "program": "dft", "known_error": "In our tests on 11 semiconductors with no atom heavier than tellurium, r²SCAN's split-off energies were typically 5% under the measured ones (in Carrier and Wei, arXiv:cond-mat/0403409), while its gaps are usually too narrow, and its spin splittings have had only one test against measurement (Sakano et al., arXiv:1205.3005)."}, "notes": ["The bands, and so the gap, were made self-consistent with spin–orbit coupling, with no atom moved.", "The crystal has an inversion, which with time reversal keeps every level twofold, so no band's spins are split.", "Coordinates of k are in the reciprocal axes of the conventional cell.", "The remaining notes are on the crystal's structure and ground state.", "r²SCAN+rVV10 puts Cu's and Ag's filled d levels too high, so such a compound's gap is typically 0.6 to 1.1 eV too narrow, and can close."], "structure": {"cell": {"a": 12.088, "b": 7.108, "c": 6.92, "beta": 127.87}, "sites": [["Ag", "4g", 0, 0.2142, 0], ["P", "4i", 0.1586, 0, 0.7263], ["Se", "4h", 0, 0.2378, 0.5], ["Se", "4i", 0.2187, 0, 0.0979], ["Se", "4i", 0.3235, 0, 0.6895]], "relaxed_in": "r²SCAN+rVV10", "starting_structure": "a calculated one, made by putting other elements into a structure from the Materials Project or the Crystallography Open Database and relaxing it with the learned potential PET-OMat"}, "values": {"r²SCAN_gap_without_the_coupling_eV": 1.0, "r²SCAN_gap_with_the_coupling_eV": 0.99, "valence_top_at": "near k = (0.06, 0.19, 0.23)", "conduction_bottom_at": "near k = (0.73, 0, −0.23)", "valence_spin_splitting_meV": 0, "valence_spin_splitting_coefficient_α_eV_Å": 0, "conduction_spin_splitting_meV": 0, "conduction_spin_splitting_coefficient_α_eV_Å": 0}, "ground_state": {"method": "r²SCAN+rVV10", "program": "dft", "energy_above_hull_meV_per_atom": 15, "magnetic_order": "none"}, "notes_on_the_results": {"notes": ["Without the coupling, neither edge is a threefold level that lies clear of the other bands, so no split-off energy is given."]}, "run_times": {"this_property": ["r²SCAN single point, 2 runs (10 atoms): 8 s (48 k-points) and 17 s (189 k-points) on 4 vCPUs (AMD EPYC).", "r²SCAN single point with band energies, 3 runs (10 atoms, 48 k-points): from 14 s (bands at 30 k-points) to 19 s (bands at 70 k-points) on 4 vCPUs (AMD EPYC), summing to 48 s.", "r²SCAN+SOC single point with band energies (10 atoms, 48 k-points, with a search for the band edges over many further k-points): 21 s on 16 vCPUs (AMD EPYC).", "Together these used 10 vCPU-minutes."]}}